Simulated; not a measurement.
{"formula": "Ti2AlC", "space_group": "R3m", "property": "surface energy and work function", "of": {"face": "(0 0 0 1)", "terminations": ["Ti, with C at 1.16 Å beneath it as cut", "Al, with Ti at 2.30 Å beneath it as cut"]}, "method": {"name": "r²SCAN on a slab", "program": "dft", "known_error": "In our r²SCAN tests, work functions were 0.2 eV too low on average and up to 0.7 (37 faces of 16 crystals), and five elements' mean surface energies within 21% of measurement; compounds' are untested."}, "notes": ["The surface stress is rough: in our test on one face of a metal, it went from 0.8 to 1.9 N/m with the mesh and the thickness.", "The cut breaks 37.3 Ti–Al (2.89 Å) bonds per nm², for the two new faces together.", "The slab's two sides differ, so its energy and stress are their means, and any pair of numbers is in the order of the terminations.", "The slab is bare and stoichiometric. A learned potential (PET-OMat) chose its cut and starting positions, from which r²SCAN relaxed it, with its middle held. A reconstruction may have been missed, and no other thickness was tried."], "caution": "The crystal's structure or ground state is in some doubt; see the notes after the results.", "structure": {"cell": {"a": 3.049, "c": 20.66}, "sites": [["Ti", "3a", 0, 0, 0], ["Ti", "3a", 0, 0, 0.2224], ["Al", "3a", 0, 0, 0.4446], ["C", "3a", 0, 0, 0.6119]], "relaxed_in": "r²SCAN", "starting_structure": "a calculated one from the Alexandria database", "slab": {"atoms": 8, "thickness_A": 13.8, "surface_cell": {"a": 3.05, "b": 3.05, "gamma": 120.0}}}, "values": {"mean_surface_energy_J_per_m2": 2.06, "work_function_eV": [4.73, 4.24], "mean_tensile_surface_stress_averaged_over_directions_N_per_m": 2.0, "outer_atoms_move_out_from_slab_middle_A": [{"Ti": -0.02}, {"Al": -0.04}]}, "ground_state": {"method": "r²SCAN", "program": "dft", "energy_above_hull_meV_per_atom": 27, "magnetic_order": "none"}, "notes_on_the_results": {"notes": ["Another cut of this face gives 2.08 J/m², as the mean of its two sides.", "The remaining notes are on the crystal's structure and ground state.", "The crystal lies 27 meV per atom above another structure of this formula, one from the Materials Project in space group P6_3/mmc."]}, "run_times": {"this_property": ["The learned potential PET-OMat, first guess at the structure, which DFT may not use (4 atoms): 11 s on 4 vCPUs (AMD EPYC).", "The learned potential PET-OMat, screening and relaxations of candidate slabs, 3 runs (at most 112 atoms): from 30 s (1 face) to 2.2 min (13 faces) on 16 vCPUs, summing to 3.4 min.", "r²SCAN relaxation in a fixed cell, 2 runs (8 atoms, 144 k-points, cell with vacuum): 10 s (4 steps) and 21 s (5 steps) on 4 vCPUs.", "r²SCAN relaxation in a fixed cell, 2 runs (24 atoms, 72 k-points, cell with vacuum, 5 steps): 23 to 30 s each on 16 vCPUs (AMD EPYC).", "r²SCAN single point, 5 runs: from 10 s (8 atoms, 324 k-points, cell with vacuum) to 45 s (4 atoms, 3,744 k-points) on 4 vCPUs (AMD EPYC), summing to 2.2 min.", "r²SCAN single point, 2 runs (24 atoms, 144 k-points, cell with vacuum): 22 to 85 s each on 16 vCPUs.", "Together these used 1.8 vCPU-hours.", "These runs were for 4 cuts of its faces together."]}}